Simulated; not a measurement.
{"series": "Core levels after adsorption of the compounds SiX4 on amorphous HfO₂ with 6.7 F per nm²", "what_changes": "the ligands", "about": "These values are gathered from the members' own records, and the series may have further members that aren't given here. A pair of members is compared in the methods that have both. The methods disagree on it if two put it in opposite orders, each by more than any stated margin, and it's otherwise too close to tell if one is within that margin. Signs are counted likewise. A percentage is null where the mean size is within the margin. Agreement between methods doesn't show that they're right.", "quantities": [{"quantity": "Si 2p3/2 binding energy from the clean face's vacuum level, in eV", "methods_and_checks": ["Plane-wave PAW DFT in VASP 6.6.1, as the difference of total energies with and without a core hole, corrected on a surface for the hole's periodic images. Each functional takes the same structure, which r²SCAN+rVV10 in our DFT code relaxed, mostly from a learned potential's proposal. Each element's binding energies are tied to one measured line, so the functionals' agreement on their size shows little, and it's their changes between members that test them. The runs have a frozen core, and on our test molecules r²SCAN's 2p shifts of Al, Si, P and S were on average 6 to 7% larger than all-electron PySCF's, by up to 0.6 eV, and some metals' were off by as large a share or more. A small shift whose initial- and final-state parts nearly cancel can be off by a larger one. A member with unlike atoms of an element gives the sort that its note names. Unless the quantity names an element, that atom can be of another element from one member to the next, as the one that binds comes first. Outside metals each face has its own zero, its vacuum level, so a change of binding energy between faces includes that of their potentials, and spectra wouldn't show it as it stands. Members can differ in their site and coverage, and their own records have the known errors."], "members": [{"member": "SiF4", "note": "2p3/2 of Si in SiF4, bonded to 4 F, and to O of the surface; its sort is unchecked against measurements", "r²SCAN": 109.47, "HSE06": 109.55, "PBEsol": 109.15}, {"member": "SiCl4", "note": "2p3/2 of Si in SiCl4, bonded to 4 Cl; its sort is unchecked against measurements", "r²SCAN": 110.06, "HSE06": 110.17, "PBEsol": 109.75}], "agreement": {"margin": 0.1, "all methods": {"on_each_member's_sign": {"agree": 2, "disagree": 0}, "on_each_pair's_order": {"agree": 1, "disagree": 0}}, "HSE06 against r²SCAN": {"on_each_member's_sign": {"agree": 2, "disagree": 0}, "on_each_pair's_order": {"agree": 1, "disagree": 0}, "mean_difference": 0.095, "mean_absolute_difference_as_percent_of_the_mean_size": 0.1, "mean_absolute_difference_in_changes_between_members_as_percent_of_their_mean_size": 5.1}, "PBEsol against r²SCAN": {"on_each_member's_sign": {"agree": 2, "disagree": 0}, "on_each_pair's_order": {"agree": 1, "disagree": 0}, "mean_difference": -0.315, "mean_absolute_difference_as_percent_of_the_mean_size": 0.3, "mean_absolute_difference_in_changes_between_members_as_percent_of_their_mean_size": 1.7}}}, {"quantity": "shift of the named atom's line from the free molecule's, in eV", "methods_and_checks": ["Plane-wave PAW DFT in VASP 6.6.1, as the difference of total energies with and without a core hole, corrected on a surface for the hole's periodic images. Each functional takes the same structure, which r²SCAN+rVV10 in our DFT code relaxed, mostly from a learned potential's proposal. Each element's binding energies are tied to one measured line, so the functionals' agreement on their size shows little, and it's their changes between members that test them. The runs have a frozen core, and on our test molecules r²SCAN's 2p shifts of Al, Si, P and S were on average 6 to 7% larger than all-electron PySCF's, by up to 0.6 eV, and some metals' were off by as large a share or more. A small shift whose initial- and final-state parts nearly cancel can be off by a larger one. A member with unlike atoms of an element gives the sort that its note names. Unless the quantity names an element, that atom can be of another element from one member to the next, as the one that binds comes first. Outside metals each face has its own zero, its vacuum level, so a change of binding energy between faces includes that of their potentials, and spectra wouldn't show it as it stands. Members can differ in their site and coverage, and their own records have the known errors."], "members": [{"member": "SiF4", "note": "2p3/2 of Si in SiF4, bonded to 4 F, and to O of the surface; counted from free SiF4's Si bonded to 4 F; its sort is unchecked against measurements", "r²SCAN": -2.4, "HSE06": -2.43, "PBEsol": -2.44}, {"member": "SiCl4", "note": "2p3/2 of Si in SiCl4, bonded to 4 Cl; counted from free SiCl4's Si bonded to 4 Cl; its sort is unchecked against measurements", "r²SCAN": -0.14, "HSE06": -0.11, "PBEsol": -0.23}], "agreement": {"margin": 0.1, "all methods": {"on_each_member's_sign": {"agree": 2, "disagree": 0}, "on_each_pair's_order": {"agree": 1, "disagree": 0}}, "HSE06 against r²SCAN": {"on_each_member's_sign": {"agree": 2, "disagree": 0}, "on_each_pair's_order": {"agree": 1, "disagree": 0}, "mean_difference": 0.0, "mean_absolute_difference_as_percent_of_the_mean_size": 2.4, "mean_absolute_difference_in_changes_between_members_as_percent_of_their_mean_size": 2.7}, "PBEsol against r²SCAN": {"on_each_member's_sign": {"agree": 2, "disagree": 0}, "on_each_pair's_order": {"agree": 1, "disagree": 0}, "mean_difference": -0.065, "mean_absolute_difference_as_percent_of_the_mean_size": 5.1, "mean_absolute_difference_in_changes_between_members_as_percent_of_their_mean_size": 2.2}}}, {"quantity": "shift from the substrate's own line, of a surface atom that the species has changed, in eV", "methods_and_checks": ["Plane-wave PAW DFT in VASP 6.6.1, as the difference of total energies with and without a core hole, corrected on a surface for the hole's periodic images. Each functional takes the same structure, which r²SCAN+rVV10 in our DFT code relaxed, mostly from a learned potential's proposal. Each element's binding energies are tied to one measured line, so the functionals' agreement on their size shows little, and it's their changes between members that test them. The runs have a frozen core, and on our test molecules r²SCAN's 2p shifts of Al, Si, P and S were on average 6 to 7% larger than all-electron PySCF's, by up to 0.6 eV, and some metals' were off by as large a share or more. A small shift whose initial- and final-state parts nearly cancel can be off by a larger one. A member with unlike atoms of an element gives the sort that its note names. Unless the quantity names an element, that atom can be of another element from one member to the next, as the one that binds comes first. Outside metals each face has its own zero, its vacuum level, so a change of binding energy between faces includes that of their potentials, and spectra wouldn't show it as it stands. Members can differ in their site and coverage, and their own records have the known errors."], "members": [{"member": "SiF4", "note": "1s of surface O bonded to 2 Hf, and to Si of the species; its sort is unchecked against measurements", "r²SCAN": 0.96, "HSE06": 0.97, "PBEsol": 0.87}, {"member": "SiCl4", "note": "4f7/2 of surface Hf bonded to 5 O and F, and to Cl of the species; its sort is unchecked against measurements", "r²SCAN": 0.71, "HSE06": 0.73, "PBEsol": 0.66}], "agreement": {"margin": 0.1, "all methods": {"on_each_member's_sign": {"agree": 2, "disagree": 0}, "on_each_pair's_order": {"agree": 1, "disagree": 0}}, "HSE06 against r²SCAN": {"on_each_member's_sign": {"agree": 2, "disagree": 0}, "on_each_pair's_order": {"agree": 1, "disagree": 0}, "mean_difference": 0.015, "mean_absolute_difference_as_percent_of_the_mean_size": 1.8, "mean_absolute_difference_in_changes_between_members_as_percent_of_their_mean_size": 4.0}, "PBEsol against r²SCAN": {"on_each_member's_sign": {"agree": 2, "disagree": 0}, "on_each_pair's_order": {"agree": 1, "disagree": 0}, "mean_difference": -0.07, "mean_absolute_difference_as_percent_of_the_mean_size": 8.4, "mean_absolute_difference_in_changes_between_members_as_percent_of_their_mean_size": 16.0}}}]}